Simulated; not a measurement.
{"material": "amorphous Ti₈₄Ga₁₆ oxide", "family": "optical oxide films and glasses", "design": {"base": "Ti", "second": "Ga", "second_percent": 16, "third": null, "third_percent": 0, "fourth": null, "fourth_percent": 0}, "nominal_atomic_percent": {"Ga": 5.48, "O": 65.75, "Ti": 28.77}, "method": "One cell of this glass, which learned potentials quenched from the melt and DFT then relaxed. One cell's values scatter about the glass's. Springs kept the hot anions from pairing. So fast a quench leaves more disorder than a real glass has, and the composition may really crystallise or unmix. VASP then calculated the cells in r²SCAN+rVV10 at one k-point, without spin. A cell counts as relaxed if no force is over 0.15 eV/Å. A learned potential proposes how the ions follow a strain or a field, and directions in which it slides are pinned. That can leave one cell's modulus a fifth too high. The moduli are Voigt's averages, an upper bound. Neighbours are counted within 1.32 times the cation's usual distance to its three nearest anions, and their means are over the cations. The mean bond length averages each kind of bond's median. The formation energy is from the elements' crystals and molecules, whose runs had their own cutoff and k-meshes, with no correction. The electrons' responses are plain r²SCAN's. The spectrum is of independent electrons on a finer mesh, with the empty bands raised by HSE06's shift. Tauc's line is fitted where α is 30,000 to 200,000 per cm, and no gap is given where it ends well below the cells' lowest transitions. The index is at 633 nm, from ε∞ in a finite field, with that spectrum's dispersion.", "check_against_measurements": {"summary": "Against measurements on dense films and bulk glasses of oxides and oxynitrides, this method's mean error, and its root-mean-square error in a change, were: density 1% low and 5% (45 cases); Young's modulus 18% low and 21% (29 cases); index 1% high and 3% (34 cases); dielectric constant κ 3% low and 37% (76 cases); Tauc gap 13% low and 23% (31 cases, and 1 with no value). Over amorphous materials of all sorts, they were 1% high and 2% for 50 bond lengths, and 1% high and 13% for 53 coordination numbers. No formation energy or thermal conductivity was compared.", "properties": {"density": {"bar": "met", "least_change_taken_as_resolved": "12%"}, "Young's modulus": {"bar": "missed, with an error in a change of 21% (23% among films), against a bar of 11% and 64% for predicting no change", "least_change_taken_as_resolved": "26%"}, "refractive index": {"bar": "missed, with an error in a change of 4.1% among films, against a bar of 3.5% and 19% for predicting no change", "least_change_taken_as_resolved": "7%"}, "dielectric constant κ": {"bar": "missed, with an error in a change of 37% (45% among films), against a bar of 15% and 90% for predicting no change", "least_change_taken_as_resolved": "57%"}, "Tauc gap": {"bar": "missed, with an error in a change of 23%, against a bar of 9% and 39% for predicting no change", "least_change_taken_as_resolved": "26%"}, "mean bond length": {"bar": "missed, with an error in a change of 2.7% among films, against a bar of 2% and 22% for predicting no change", "least_change_taken_as_resolved": "4%"}, "mean coordination number": {"bar": "missed, with an error in a change of 13% (15% among films), against a bar of 10% and 69% for predicting no change", "least_change_taken_as_resolved": "17%"}}}, "atoms_in_the_cell": {"Ga": 6, "O": 67, "Ti": 29}, "density_g_per_cm3": 4.228, "youngs_modulus_gpa": 139.588, "mean_coordination": 5.543, "mean_bond_length_angstrom": 1.939, "formation_energy_ev_per_atom": -3.095, "bulk_modulus_gpa": 124.903, "shear_modulus_gpa": 53.126, "failures": [], "structure_from_the_learned_potential": {"cubic_cell_side_angstrom": 10.408, "positions_angstrom": {"Ga": [[2.988, 3.352, 5.578], [6.373, 2.702, 5.1], [5.002, 2.496, 7.995], [6.871, 7.461, 7.87], [0.747, 8.289, 7.234], [6.736, 0.678, 0.88]], "O": [[1.72, 6.999, 0.892], [0.067, 0.341, 9.831], [10.301, 0.363, 3.187], [10.146, 8.803, 5.623], [7.341, 6.541, 6.257], [9.075, 3.718, 9.454], [3.775, 8.341, 7.926], [7.056, 6.544, 2.46], [7.912, 8.248, 0.788], [5.463, 6.048, 0.226], [9.772, 6.892, 7.094], [0.722, 2.777, 2.947], [5.725, 8.895, 3.202], [0.602, 5.26, 2.793], [5.628, 2.149, 0.965], [5.255, 9.982, 0.709], [7.649, 8.595, 4.618], [1.7, 9.951, 7.111], [3.043, 6.07, 9.202], [3.535, 1.953, 6.877], [8.183, 1.236, 7.368], [1.47, 7.562, 3.556], [4.163, 3.612, 9.249], [6.636, 4.695, 4.626], [4.406, 0.546, 3.038], [1.833, 6.825, 6.553], [4.231, 9.76, 5.617], [2.96, 2.415, 2.176], [0.019, 8.744, 1.108], [3.925, 7.318, 2.401], [2.95, 4.962, 3.574], [7.331, 4.503, 0.836], [9.099, 4.068, 6.988], [4.526, 6.845, 5.133], [8.777, 4.1, 2.806], [6.545, 0.863, 5.285], [5.445, 0.676, 8.495], [9.605, 5.648, 4.949], [6.081, 8.538, 9.192], [0.613, 8.394, 9.104], [6.228, 3.474, 6.81], [1.132, 4.702, 8.208], [7.853, 0.244, 9.928], [6.553, 9.1, 6.828], [2.693, 10.243, 9.485], [3.788, 4.794, 6.46], [6.89, 2.465, 3.261], [3.249, 4.664, 0.843], [7.662, 6.059, 9.0], [8.952, 2.152, 1.266], [4.587, 2.92, 4.518], [5.386, 6.241, 7.646], [0.56, 1.786, 7.175], [1.153, 4.11, 5.487], [8.515, 8.839, 8.386], [2.251, 1.815, 4.731], [2.347, 9.987, 1.798], [3.62, 8.354, 0.197], [0.867, 4.054, 0.557], [1.952, 9.952, 4.359], [6.53, 3.277, 9.212], [9.327, 6.007, 0.85], [1.973, 2.379, 9.362], [9.397, 7.795, 3.247], [7.732, 0.061, 2.372], [9.223, 2.415, 4.731], [5.261, 4.22, 2.216]], "Ti": [[9.367, 3.956, 0.768], [6.941, 4.656, 2.823], [1.704, 8.917, 0.174], [4.19, 9.37, 2.035], [9.429, 2.276, 6.579], [5.445, 3.937, 0.271], [2.829, 0.366, 5.916], [10.181, 4.104, 4.054], [3.114, 6.693, 3.919], [2.254, 4.114, 9.557], [0.196, 6.923, 1.905], [7.434, 6.471, 0.491], [7.757, 4.302, 8.339], [9.284, 9.292, 9.996], [7.22, 10.32, 8.146], [1.972, 4.05, 2.157], [4.765, 2.296, 2.768], [1.759, 1.069, 3.103], [3.719, 6.507, 0.588], [4.537, 9.458, 9.211], [6.005, 9.627, 5.122], [1.342, 0.858, 8.678], [8.689, 1.62, 2.922], [7.47, 8.455, 2.769], [3.486, 6.623, 7.551], [0.368, 9.068, 3.954], [8.834, 7.23, 5.43], [5.504, 5.486, 5.94], [0.395, 5.341, 6.743]]}}, "structure_relaxed_by_dft": {"cubic_cell_side_angstrom": 10.418, "positions_angstrom": {"Ga": [[2.998, 3.353, 5.589], [6.369, 2.67, 5.097], [5.015, 2.507, 7.992], [6.88, 7.466, 7.913], [0.749, 8.295, 7.247], [6.764, 0.699, 0.884]], "O": [[1.728, 7.029, 0.912], [0.037, 0.368, 9.79], [10.337, 0.373, 3.2], [10.136, 8.785, 5.639], [7.364, 6.44, 6.357], [9.073, 3.769, 9.465], [3.767, 8.36, 7.934], [7.058, 6.54, 2.466], [7.897, 8.244, 0.795], [5.462, 6.048, 0.236], [9.785, 6.863, 7.139], [0.722, 2.796, 2.944], [5.744, 8.931, 3.189], [0.603, 5.273, 2.796], [5.646, 2.167, 0.961], [5.253, 10.03, 0.704], [7.61, 8.455, 4.626], [1.709, 9.958, 7.1], [3.038, 6.089, 9.23], [3.522, 1.952, 6.889], [8.166, 1.247, 7.384], [1.469, 7.563, 3.567], [4.151, 3.591, 9.27], [6.607, 4.741, 4.619], [4.371, 0.558, 3.034], [1.831, 6.825, 6.563], [4.27, 9.789, 5.622], [2.958, 2.431, 2.173], [0.016, 8.76, 1.079], [3.922, 7.342, 2.401], [2.96, 4.99, 3.568], [7.333, 4.497, 0.857], [9.115, 4.055, 6.971], [4.548, 6.861, 5.142], [8.791, 4.133, 2.815], [6.608, 0.821, 5.224], [5.458, 0.684, 8.483], [9.615, 5.67, 4.943], [6.076, 8.582, 9.195], [0.627, 8.412, 9.115], [6.231, 3.47, 6.787], [1.162, 4.681, 8.197], [7.865, 0.24, 9.936], [6.606, 9.09, 6.826], [2.68, 10.256, 9.504], [3.796, 4.802, 6.473], [6.895, 2.499, 3.258], [3.256, 4.676, 0.844], [7.676, 6.077, 9.045], [8.942, 2.161, 1.279], [4.584, 2.903, 4.512], [5.367, 6.262, 7.679], [0.554, 1.775, 7.155], [1.159, 4.118, 5.473], [8.518, 8.829, 8.411], [2.249, 1.811, 4.73], [2.335, 9.995, 1.793], [3.641, 8.371, 0.191], [0.872, 4.089, 0.562], [1.976, 9.945, 4.362], [6.519, 3.36, 9.192], [9.332, 6.004, 0.877], [1.936, 2.377, 9.387], [9.426, 7.87, 3.202], [7.754, 0.057, 2.384], [9.223, 2.418, 4.721], [5.247, 4.219, 2.213]], "Ti": [[9.371, 3.968, 0.78], [6.95, 4.616, 2.83], [1.722, 8.932, 0.184], [4.209, 9.402, 2.033], [9.418, 2.26, 6.575], [5.441, 3.966, 0.264], [2.838, 0.362, 5.907], [10.193, 4.099, 4.053], [3.139, 6.716, 3.928], [2.259, 4.108, 9.571], [0.192, 6.938, 1.923], [7.435, 6.469, 0.505], [7.786, 4.343, 8.32], [9.308, 9.309, 10.003], [7.216, 10.318, 8.161], [1.974, 4.073, 2.155], [4.769, 2.313, 2.747], [1.784, 1.076, 3.099], [3.705, 6.526, 0.597], [4.521, 9.482, 9.211], [6.027, 9.6, 5.12], [1.337, 0.863, 8.662], [8.722, 1.576, 2.929], [7.477, 8.399, 2.762], [3.488, 6.629, 7.571], [0.382, 9.074, 3.981], [8.823, 7.193, 5.497], [5.52, 5.488, 5.965], [0.424, 5.34, 6.748]]}}, "run_times": ["melt and quench on the learned potential PET-MAD-S 1.6 (with VASP's single points, to correct its pressure), 6 runs (97 to 102 atoms): 6,179 to 6,649 s each on 4 vCPUs (AMD EPYC).", "r²SCAN+rVV10 relaxation in VASP, 6 runs (97 to 102 atoms): 513 to 5,658 s each on 16 vCPUs (AMD EPYC, Intel Xeon).", "r²SCAN response to a field in VASP, 4 runs (97 to 102 atoms): 791 to 1,255 s each on 16 vCPUs (AMD EPYC, Intel Xeon).", "r²SCAN+rVV10 force constants in VASP, 4 runs (97 to 102 atoms): 527 to 2,690 s each on 16 vCPUs (AMD EPYC, Intel Xeon).", "r²SCAN+rVV10 elastic constants in VASP, 6 runs (97 to 102 atoms): 1,153 to 4,804 s each on 16 vCPUs (AMD EPYC, Intel Xeon).", "HSE06 levels in VASP, 4 runs (97 to 102 atoms): 161 to 272 s each on 16 vCPUs (AMD EPYC, Intel Xeon).", "r²SCAN optical spectrum in VASP, 4 runs (97 to 102 atoms): 469 to 537 s each on 16 vCPUs (AMD EPYC)."]}